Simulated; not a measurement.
{"formula": "Cu2MgSiTe3S", "space_group": "Cm", "property": "point defect", "of": {"defect": "Al on Mg's site"}, "method": {"name": "DD-RSH-CAM supercell at one k-point, with the atoms held where r²SCAN+rVV10 left them after a search in PBEsol, and corrected for its size", "program": "VASP 6.6.1, with our DFT code for the band gap and the permittivities, our DFT code for the step to the valence-band top, and pydefect 0.10.1 for the correction", "known_error": "Seventeen donors' levels were 0.19 eV from measured ones on average, but the six deeper than 0.1 eV were 0.4 off and the worst 1.7. Any check of this hybrid's levels against measurement, here or in the notes, used r²SCAN's step from the supercell's highest filled level to the valence-band top. None was repeated with the hybrid's own step, which is used here. That step is calculated in our DFT code, and is taken to be the same in VASP."}, "notes": ["Charges from +1 to −1 were calculated, in a supercell of 48 atoms whose images lie 10.9 Å apart. There, at one mean-value k-point, away from Γ, VASP relaxed eleven defect structures with PBEsol, and then, with r²SCAN+rVV10, the best at each charge that the defect held. A relaxation stops, often at its first step in the second functional, once it is predicted to gain under 4 meV more in the first or 8 meV in the second, and that gain is counted. One that runs out of steps may have up to 50 meV left. The size correction (after Kumagai and Oba) uses a static permittivity of 9.8 to 10.7 by axis.", "Only the nearest neighbours are listed, so longer bonds may be left out.", "The remaining notes are on the crystal's structure and ground state.", "r²SCAN+rVV10 puts Cu's and Ag's filled d levels too high, so such a compound's gap is typically 0.6 to 1.1 eV too narrow, and can close."], "values": {"host_band_gap_eV": 1.97, "stable_charges": [1, 0, -1], "transition_levels": [{"charges": "+1/0", "above_valence_band_eV": 1.56, "below_conduction_band_eV": 0.41}, {"charges": "0/-1", "above_valence_band_eV": 1.82, "below_conduction_band_eV": 0.15}]}, "structure": {"cell": {"a": 8.384, "b": 8.391, "c": 6.968, "beta": 125.8}, "sites": [["Cu", "4b", 0, 0.225, 0], ["Mg", "2a", 0.4545, 0, 0.4455], ["Si", "2a", 0.0048, 0, 0.4664], ["Te", "2a", 0.6314, 0, 0.2041], ["Te", "4b", 0.1253, 0.2365, 0.7413], ["S", "2a", 0.0916, 0, 0.2256]], "relaxed_in": "r²SCAN+rVV10", "starting_structure": "a calculated one from the Open Quantum Materials Database"}, "ground_state": {"method": "r²SCAN+rVV10", "program": "our DFT code", "energy_above_hull_meV_per_atom": 87, "magnetic_order": "none"}, "notes_on_the_results": {"notes": ["VASP then ran DD-RSH-CAM on three of the defect's structures and on the perfect cell, with the atoms held. Those are the states that were stable in r²SCAN or might become so, and the hybrid hasn't tested any other charge. The valence-band top is the perfect cell's highest level, moved by DD-RSH-CAM's own step from its k-point to the true top, and the gap of 2.0 eV is DD-RSH-CAM's by our DFT code. These values leave out spin–orbit coupling, which narrows the ground state's gap by 0.08 eV. The step from the perfect cell's highest filled level to the valence-band top is 0.31 eV, by two DD-RSH-CAM runs in our DFT code on r²SCAN+rVV10's structures: the perfect supercell at its one k-point, and the crystal's own cell on a k-mesh. Having only one k-point shifts that level, usually downwards through the exact exchange, and counting the step from it cancels that error. DD-RSH-CAM's share of exact exchange falls from 100% at short range to 12% at long range, which is the inverse of the crystal's electronic permittivity, and is half way between at 0.4 Å. In our tests DD-RSH-CAM gives Cu₂O its measured gap, but makes those of CuCl, CuBr and CuI 0.5 to 0.8 eV too wide.", "As the Fermi level rises through the gap, the defect's charge goes from +1 to 0, then −1. (+1/0) lies 1.56 eV above the valence-band top and 0.41 eV below the conduction-band bottom. (0/−1) lies 1.82 eV above the valence-band top and 0.15 eV below the conduction-band bottom.", "Counting from the valence-band top, the study from r²SCAN+rVV10's energies, in HSE06's gap of 1.7 eV, has (+1/0) at 1.38 eV. That puts (+1/0) 0.34 eV below HSE06's conduction-band bottom.", "At a charge of +1, it has 1 S at 2.37 Å and 3 Te at 2.66 to 2.69 Å, where Mg had 1 S at 2.48 Å and 3 Te at 2.78 to 2.82 Å. At a charge of 0, with one unpaired electron and 55% of the atoms' spin on two Si, one Al and one Te, it has 1 S at 2.33 Å and 3 Te at 2.65 to 2.70 Å, where Mg had 1 S at 2.48 Å and 3 Te at 2.78 to 2.82 Å. At a charge of −1, it has 1 S at 2.39 Å, 3 Te at 2.75 to 3.03 Å and 1 Cu at 2.90 Å, where Mg had 1 S at 2.48 Å and 3 Te at 2.78 to 2.82 Å, and lies 0.6 Å off the site."]}, "run_times": {"this_property": ["Our DFT code, r²SCAN DFPT permittivity and Born charges with their ground state (8 atoms, 120 k-points, further k-points of its own for the field's response): 58 s on 16 vCPUs (AMD EPYC).", "Our DFT code, RPA@r²SCAN dielectric matrix at one q-point with its ground state (8 atoms, 4 k-points, 829 empty bands, 150 eV screening cutoff): 26 s on 16 vCPUs (AMD EPYC).", "Our DFT code, DD-RSH-CAM single point (8 atoms, 75 k-points): 1.7 min on 16 vCPUs (AMD EPYC).", "Our DFT code, DD-RSH-CAM's screened stand-in single point with band energies (8 atoms, 75 k-points, bands at 5 k-points): 2.4 min on 16 vCPUs (AMD EPYC).", "Our DFT code, r²SCAN single point, 2 runs (8 atoms): 10 s (60 k-points) and 24 s (200 k-points) on 4 vCPUs (AMD EPYC).", "Our DFT code, r²SCAN single point with band energies, 2 runs (8 atoms, 60 k-points): 10 s (bands at 21 k-points) and 30 s (bands at 106 k-points) on 4 vCPUs (AMD EPYC).", "Our DFT code, HSE06 single point with band energies (8 atoms, 75 k-points, bands at 5 k-points): 2.0 min on 16 vCPUs (AMD EPYC).", "Our DFT code, r²SCAN single point with band energies (8 atoms, 100 k-points, bands at 4 k-points): 13 s on 4 vCPUs (AMD EPYC).", "Our DFT code, r²SCAN DFPT Γ-point phonons, permittivity and Born charges with their ground state (8 atoms, 120 k-points, further k-points of its own for the field's response): 71 s on 16 vCPUs (AMD EPYC).", "pydefect, finite-size charge corrections, 12 runs: 2 to 4 s each on 4 vCPUs (AMD EPYC), summing to 28 s.", "Our DFT code, DD-RSH-CAM single point of the perfect supercell for the step to the valence-band top (48 atoms, 1 k-point): 20 s on 16 vCPUs (Intel Xeon).", "Our DFT code, DD-RSH-CAM single point with band edges for the step to the valence-band top (8 atoms, 125 k-points): 36 s on 16 vCPUs (Intel Xeon).", "Its runs, timed or not, include those on the perfect crystal, and the semilocal search for the defect's structures."]}}